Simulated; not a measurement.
{"title": "On chlorinated monoclinic HfO₂(-111), with 9.2 Cl per nm², one Hf atom takes 4 acac in exchange for the surface's halide", "sort": "ligand exchange", "process": "A model of a step in thermal atomic layer etching. Materials and reagents are varied systematically, so this pair needn't be a known or workable etch.", "surface": "chlorinated monoclinic HfO₂(-111), with 9.2 Cl per nm². The reacting atom is one of the top Hf atoms, chosen for its bonds to Cl. As prepared it has 4 O and 3 Cl as neighbours, of which no Cl is terminal. But the starting surface here is a rebuilt form that a search found, 0.76 eV below the prepared one in r²SCAN+rVV10, in which the Hf atom has already come out onto the surface, 3.2 Å from its site, and has 5 Cl and 1 O as neighbours. Some O and Cl have also changed sites.", "notation": "Each energy is that of its equation's right side less the left, so it's negative where energy is released. What isn't in square brackets is a gas. acac is acetylacetonate.", "series": [{"series": "On surfaces of HfO₂ that end in a halide, a metal atom takes 4 acac in exchange for the surface's halide", "what_changes": "the face or the site", "here": "chlorinated monoclinic HfO₂(-111), with 9.2 Cl per nm²"}, {"series": "On chlorinated monoclinic HfO₂(-111), with 9.2 Cl per nm², one Hf atom takes 4 of an anionic ligand in exchange for the surface's halide", "what_changes": "the ligand", "here": "acac"}, {"series": "On chlorinated monoclinic HfO₂(-111), with 9.2 Cl per nm², one Hf atom takes one acac after another", "what_changes": "their number", "here": 4}, {"series": "On chlorides, heavier halides and chlorinated surfaces, a metal atom takes as many acac as its valence", "what_changes": "the surface", "here": "chlorinated monoclinic HfO₂(-111), with 9.2 Cl per nm²"}], "method": {"slab": "The slab was cut from the bulk crystal, with 3 trilayers, of which the lowest is held. Some of the top layer's O were each exchanged for two Cl, at places that were sought with the learned potential PET-MAD and ranked in r²SCAN+rVV10. Its back has the same ending, which is held too. For this record DFT relaxed all but the 42 held atoms of the slab's 120 (Hf₃₆O₆₀Cl₂₄), in a periodic cell of 11.87 by 12.09 Å at 114° (1.31 nm²) that is 30 Å high.", "dft": "Plane-wave PAW DFT in our DFT code, with a cutoff of 570 eV (around which the plane waves fade out), the Γ point alone, Gaussian smearing of 0.02 eV and a dipole correction. Each gas is one molecule in a box, at the same cutoff. Structures were converged on r²SCAN+rVV10's own forces, to 0.03 eV/Å unless a doubt says otherwise, by our optimiser, in which a learned potential only chooses the next point. Each energy is then a single point with a search for lower electronic states, magnetic ones included. The values in HSE06-D3(BJ), rev-vdW-DF2, RPBE and ωB97M-V are such single points on r²SCAN+rVV10's structures, and not those methods' own minima or saddles. RPBE has no dispersion term, so can put a state that dispersion binds, as it does a large adsorbed molecule, far too high.", "search": "Each changed surface was searched with the potential PET-MAD-S 1.6, learned from r²SCAN without spin, with D3(BJ) added, in 288 to 576 relaxations from random starts, short hot dynamics, ligands placed anew and hops of anions. Only forms in which every ligand is whole and bonded to the reacting atom, and no other metal atom has moved by over 1.6 Å, were counted. Those counts include a deeper search, from new starts and with more moves of anions, for the starting surface, the surface with 3 acac on its Hf atom and 3 Cl fewer, the surface with 4 acac on its Hf atom and 4 Cl fewer and the surface without its Hf atom and 4 Cl. The prepared surface stays the start unless DFT puts another form over 0.1 eV lower. For the surface with 3 acac on its Hf atom and 3 Cl fewer, DFT also relaxed a form that was found from another start, or on the matching slab of Zr. The vacancy was also searched without the limit on moves, which gained 0.1 eV at most. More starts were then made from these states' forms and their relatives' (with other ligands, or more or fewer, on this slab or a like one), and most were first relaxed and ranked with a second learned potential. Such a start led DFT to the given form of [the starting surface]. This record's counts and times leave out that ranking, and the starts that weren't kept. Molecules' shapes and spins were searched with the learned potential OrbMol-v2. DFT relaxed the lowest one or few of each, and its own lowest is given. A lower form may exist."}, "known_errors": ["This sort missed our check against the temperatures at which chlorosilanes and TiCl₄ begin to etch fluoride powders, which tests only an order. Over 17 cases, the energy of an atom's whole removal from one flat face in r²SCAN+rVV10 put 28 of 38 like pairs (74%) in the measured order, where the mark was 75% and chance gives 50%. Those cases rest on seven slabs, and no other ligand or sort of surface was tested.", "A search with twice the effort and another seed led DFT to a form of one of the changed surfaces over 0.1 eV lower in 11 of 46 repeated cases (by up to 1.33 eV). Those repeats were made without any deeper search. On halides, slabs with 1.5 to 2.1 times the atoms changed 12 cases' energies by 0.076 eV on average (2.1% of their mean size), and by at most 0.22. VASP, on the same structures and where it found the same total moments, changed 26 cases' energies by 0.035 eV on average (1.3% of their mean size), and by at most 0.18. A finer k-mesh changed 24 cases' energies by 0.007 eV on average (0.2% of their mean size), and by at most 0.08.", "With two or more ligands on the atom, one search alone can miss a far lower form. ", "Molecules and crystals passed our check of the changes between like cases, against measured or tabulated enthalpies, which include the vibrations that these energies lack. r²SCAN+rVV10's mean errors, with their shares of the enthalpies' mean size, were 0.17 eV (5%) for 19 sublimations of halides, 0.10 eV (9%) for 13 gaseous dimers and adducts, 0.31 eV (33%) for 9 gas reactions that each exchange two to four F for Cl (half of it from InF₃ alone) and 0.33 eV (35%) for 4 reactions that form gaseous acetylacetonates. In the first two groups its values mostly lie above the enthalpies. On r²SCAN+rVV10's structures the four shares were 4, 8, 50 and 52% in HSE06-D3(BJ); 11, 10, 39 and 46% in rev-vdW-DF2; 43, 42, 41 and 53% in RPBE; 4, 5, 35 and 24% in ωB97M-V.", "Energies are electronic ones, extrapolated to no smearing, with no zero-point, thermal or entropy terms and no spin–orbit coupling. They hold for this slab and coverage, and the slab's size wasn't varied for this case.", "These are differences between minima. No barrier was calculated, nor any decomposition of the ligands, and each gas is the one written molecule, though some would condense or form larger ones."], "doubts": ["Its Cl are crowded, as close as about 3 Å, so taking one off also releases strain.", "Some of these results are doubtful; see the notes after them."], "values": [{"quantity": "energy to take up the last ligand from its acid", "definition": "[the surface with 3 acac on its Hf atom and 3 Cl fewer] + Hacac → [the surface with 4 acac on its Hf atom and 4 Cl fewer] + HCl", "eV": {"r²SCAN+rVV10": 0.38, "HSE06-D3(BJ)": 0.46, "rev-vdW-DF2": 0.09, "ωB97M-V": 0.48}}, {"quantity": "energy for the atom to leave with its ligands", "definition": "[the surface with 4 acac on its Hf atom and 4 Cl fewer] → [the surface without its Hf atom and 4 Cl] + Hf(acac)₄", "eV": {"r²SCAN+rVV10": 1.88, "HSE06-D3(BJ)": 2.2, "rev-vdW-DF2": 1.62, "ωB97M-V": 2.04}}, {"quantity": "energy for the atom to leave as its plain halide", "definition": "[the starting surface] → [the surface without its Hf atom and 4 Cl] + HfCl₄", "eV": {"r²SCAN+rVV10": 2.27, "HSE06-D3(BJ)": 2.53, "rev-vdW-DF2": 1.85, "RPBE": 0.02, "ωB97M-V": 2.51}, "agreement": "The 4 methods with dispersion agree on the sign, and span 0.68 eV, or 30% of r²SCAN+rVV10's value."}, {"quantity": "energy of the whole removal from this site", "definition": "[the starting surface] + 4 Hacac → [the surface without its Hf atom and 4 Cl] + Hf(acac)₄ + 4 HCl", "eV": {"r²SCAN+rVV10": 1.47, "HSE06-D3(BJ)": 2.09, "rev-vdW-DF2": 1.36, "RPBE": 1.01, "ωB97M-V": 1.31}, "agreement": "The 4 methods with dispersion agree on the sign, and span 0.78 eV, or 53% of r²SCAN+rVV10's value. RPBE, without dispersion, has the same sign as r²SCAN+rVV10."}], "notes": ["In the search for the surface with 3 acac on its Hf atom and 3 Cl fewer, the learned potential met a form 0.17 eV below the given one, in which a ligand was no longer bonded to the reacting atom, and which DFT didn't calculate. That form was passed over, so the state may be metastable.", "With 3 acac, 1 of the surface's own O has changed site. That state's energy includes this, on which the methods can differ much.", "With 3 acac, the Hf atom has moved 2.1 Å from its place in the rebuilt surface.", "In the search for the surface with 4 acac on its Hf atom and 4 Cl fewer, the learned potential met a form 0.20 eV below its own lowest, in which a ligand was no longer bonded to the reacting atom, and which DFT didn't calculate. That form was passed over, so the state may be metastable.", "With 4 acac, 1 of the surface's own O has changed site. That state's energy includes this, on which the methods can differ much.", "With 4 acac, the Hf atom has moved 3.3 Å from its place in the rebuilt surface, and is already partly removed.", "Around the vacancy, 1 of the surface's own O has changed site. That state's energy includes this, on which the methods can differ much."], "states": {"about": "All of these are r²SCAN+rVV10's, unless a key names another method. An atom's number is its place in the cell, and a bonded neighbour is any atom within about 1.3 times the sum of the covalent radii. A slab's gap and edges are those of the whole thin slab at its k-points, surface states and underside included, so they aren't the material's own. Where a molecule has no bound empty level, its LUMO is a state of its box. The dipole is the whole cell's, and is positive where its positive end is on top. Numbers differ from state to state. Positions are those of the reacting atom, its ligands and their bonded neighbours, or of the atoms around a vacancy, with the vacuum along +z.", "each": [{"state": "the starting surface", "formula": "Hf₃₆O₆₀Cl₂₄", "other_starts_relaxed_by_dft_lie_higher_by_eV": [0.72, 0.72, 0.75, 0.76], "bonded_neighbours_Å": {"Hf107": "O104 2.06, Cl109 2.29, Cl110 2.34, Cl120 2.50, Cl114 2.52, Cl116 2.86"}, "bonds_that_tie_it_to_the_surface_Å": {"Hf107": [2.06, 2.5, 2.52, 2.86]}, "bader_charges_e": {"Hf107": 2.5}, "gap_eV": {"r²SCAN+rVV10": 3.55, "HSE06-D3(BJ)": 4.51}, "band_edges_from_the_vacuum_eV": {"r²SCAN+rVV10": {"highest_filled": -7.9, "lowest_empty": -4.36}, "HSE06-D3(BJ)": {"highest_filled": -8.5, "lowest_empty": -4.0}}, "dipole_e_Å": -0.1, "positions_Å": "O104 6.71 9.08 15.71; Hf107 6.29 8.54 17.65; Cl109 7.94 8.76 19.23; Cl110 4.61 7.65 19.00; Cl114 7.03 6.25 16.92; Cl116 3.93 8.69 16.04; Cl120 5.54 10.93 17.63"}, {"state": "the surface with 3 acac on its Hf atom and 3 Cl fewer", "formula": "Hf₃₆C₁₅H₂₁O₆₆Cl₂₁", "other_starts_relaxed_by_dft_lie_higher_by_eV": [0.21, 0.21, 0.43, 1.41, 1.41], "bonded_neighbours_Å": {"Hf107": "O124 2.02, O104 2.05, O138 2.10, O118 2.12, O132 2.13, O146 2.22, Cl109 2.78"}, "bonds_that_tie_it_to_the_surface_Å": {"Hf107": [2.05, 2.78]}, "ligands'_bonds_to_metal_atoms_Å": ["acac: O118–Hf107 2.12, O124–Hf107 2.02", "acac: O132–Hf107 2.13, O138–Hf107 2.10", "acac: O146–Hf101 2.40, O146–Hf107 2.22, O152–Hf96 2.06"], "rise_from_its_starting_place_Å": 0.03, "bader_charges_e": {"Hf107": 2.74, "O118": -1.24, "O124": -1.24, "O132": -1.25, "O138": -1.26, "O146": -1.3, "O152": -1.29, "sum over the ligands": -1.96}, "gap_eV": {"r²SCAN+rVV10": 2.67, "HSE06-D3(BJ)": 3.53}, "dipole_e_Å": 1.84}, {"state": "the surface with 4 acac on its Hf atom and 4 Cl fewer", "formula": "Hf₃₆C₂₀H₂₈O₆₈Cl₂₀", "other_starts_relaxed_by_dft_lie_higher_by_eV": [0.08, 0.73, 2.04, 2.12, 2.17, 2.58], "bonded_neighbours_Å": {"Hf107": "O131 2.06, O123 2.10, O159 2.12, O165 2.12, O145 2.13, O151 2.14, O137 2.21"}, "bonds_that_tie_it_to_the_surface_Å": {"Hf107": "none"}, "ligands'_bonds_to_metal_atoms_Å": ["acac: O117–Hf102 2.10, O123–Hf107 2.10", "acac: O131–Hf107 2.06, O137–Hf107 2.21", "acac: O145–Hf107 2.13, O151–Hf107 2.14", "acac: O159–Hf107 2.12, O165–Hf107 2.12"], "rise_from_its_starting_place_Å": 2.89, "bader_charges_e": {"Hf107": 2.79, "O117": -1.26, "O123": -1.25, "O131": -1.25, "O137": -1.25, "O145": -1.24, "O151": -1.24, "O159": -1.25, "O165": -1.25, "sum over the ligands": -2.69}, "gap_eV": {"r²SCAN+rVV10": 3.13, "HSE06-D3(BJ)": 3.95}, "band_edges_from_the_vacuum_eV": {"r²SCAN+rVV10": {"highest_filled": -5.07, "lowest_empty": -1.94}, "HSE06-D3(BJ)": {"highest_filled": -5.53, "lowest_empty": -1.58}}, "dipole_e_Å": 1.81, "positions_Å": "Hf102 10.79 6.90 15.07; Hf107 7.63 7.53 20.54; O117 10.80 7.05 17.17; C118 11.60 7.28 18.14; C119 12.93 6.57 18.11; C120 11.38 8.20 19.16; C121 10.22 8.87 19.54; C122 10.37 10.14 20.33; O123 9.03 8.47 19.28; H124 13.62 7.14 17.48; H125 13.37 6.49 19.10; H126 12.81 5.58 17.68; H127 12.28 8.49 19.69; H128 9.73 10.13 21.21; H129 11.41 10.33 20.60; H130 10.03 10.95 19.69; O131 6.03 8.20 19.43; C132 5.24 9.22 19.40; C133 3.96 9.02 18.67; C134 5.54 10.42 20.03; C135 6.67 10.59 20.84; C136 7.00 11.95 21.38; O137 7.46 9.65 21.16; H138 4.15 8.62 17.67; H139 3.38 8.28 19.22; H140 3.38 9.94 18.59; H141 4.87 11.26 19.89; H142 7.39 11.86 22.40; H143 7.80 12.38 20.76; H144 6.15 12.62 21.36; O145 9.10 7.72 22.07; C146 9.07 8.10 23.29; C147 10.40 8.39 23.91; C148 7.89 8.24 24.03; C149 6.64 7.89 23.51; C150 5.41 7.99 24.36; O151 6.45 7.47 22.32; H152 10.88 9.19 23.35; H153 11.04 7.51 23.81; H154 10.32 8.68 24.96; H155 7.96 8.56 25.05; H156 4.73 8.72 23.90; H157 5.63 8.29 25.38; H158 4.89 7.03 24.36; O159 6.43 5.80 20.35; C160 6.59 4.56 20.13; C161 5.34 3.75 19.99; C162 7.84 3.97 19.95; C163 8.98 4.75 19.82; C164 10.25 4.16 19.27; O165 9.02 6.00 20.07; H166 5.54 2.69 19.91; H167 4.83 4.09 19.08; H168 4.67 3.95 20.83; H169 7.89 2.92 19.71; H170 10.19 3.08 19.16; H171 11.10 4.44 19.89; H172 10.40 4.61 18.29"}, {"state": "Hacac", "formula": "C₅H₈O₂", "bonded_neighbours_Å": {"H1": "O8 1.03"}, "bader_charges_e": {"H1": 0.65, "O8": -1.2}}, {"state": "HCl", "formula": "HCl", "bonded_neighbours_Å": {"H1": "Cl2 1.28"}, "bader_charges_e": {"H1": 0.29, "Cl2": -0.29}}, {"state": "the surface without its Hf atom and 4 Cl", "formula": "Hf₃₅O₆₀Cl₂₀", "other_starts_relaxed_by_dft_lie_higher_by_eV": [0.0, 0.34, 0.34, 0.5], "bonded_neighbours_Å": {"Cl115": "Hf94 2.48, Hf101 2.60", "O104": "Hf88 1.93, Hf101 1.98", "Hf101": "O104 1.98, O98 1.98, O77 2.00, O93 2.15, O87 2.29, Cl115 2.60", "Hf94": "O99 2.06, O85 2.11, O82 2.12, O93 2.16, O73 2.22, Cl115 2.48, Cl111 2.68", "Cl108": "Hf59 2.53, Hf89 2.55", "Cl109": "Hf95 2.54, Hf100 2.62", "Hf89": "O105 2.04, O80 2.05, O85 2.20, O83 2.25, O71 2.34, Cl114 2.38, Cl108 2.55", "Hf88": "O104 1.93, O84 2.08, O92 2.14, O79 2.20, O72 2.24, O87 2.26, Cl113 2.69"}, "gap_eV": {"r²SCAN+rVV10": 3.48, "HSE06-D3(BJ)": 4.45}, "dipole_e_Å": 0.34, "positions_Å": "Hf88 2.24 9.04 14.48; Hf89 7.80 5.41 14.71; Hf94 8.46 9.37 14.71; Hf101 5.12 10.62 14.81; O104 3.85 9.27 15.52; Cl108 5.81 6.82 13.96; Cl109 3.71 5.14 16.27; Cl115 6.57 9.03 16.29"}, {"state": "Hf(acac)₄", "formula": "HfC₂₀H₂₈O₈", "other_starts_relaxed_by_dft_lie_higher_by_eV": [0.0], "bonded_neighbours_Å": {"Hf1": "8 O at 2.15 to 2.19"}, "bader_charges_e": {"Hf1": 2.81, "O2": -1.24, "O8": -1.24, "O16": -1.24, "O22": -1.24, "O30": -1.24, "O36": -1.24, "O44": -1.24, "O50": -1.24}, "homo_lumo_gap_eV": {"r²SCAN+rVV10": 3.56, "HSE06-D3(BJ)": 4.37}, "positions_Å": "Hf1 10.89 11.56 10.70; O2 10.85 9.41 10.53; C3 11.74 8.51 10.58; C4 11.23 7.12 10.84; C5 13.10 8.73 10.40; C6 13.60 9.99 10.04; C7 15.05 10.17 9.71; O8 12.89 11.04 9.97; H9 10.46 6.87 10.10; H10 10.74 7.10 11.82; H11 12.02 6.37 10.81; H12 13.78 7.89 10.43; H13 15.14 10.59 8.70; H14 15.61 9.23 9.76; H15 15.49 10.90 10.40; O16 9.60 13.33 10.81; C17 8.40 13.51 11.17; C18 7.79 14.83 10.76; C19 7.65 12.59 11.91; C20 8.23 11.42 12.42; C21 7.43 10.52 13.31; O22 9.42 11.06 12.20; H23 8.41 15.64 11.14; H24 6.77 14.94 11.11; H25 7.81 14.89 9.67; H26 6.64 12.84 12.17; H27 7.35 9.54 12.83; H28 6.43 10.90 13.51; H29 7.96 10.38 14.25; O30 11.94 10.87 12.50; C31 13.03 11.21 13.06; C32 13.56 10.25 14.09; C33 13.72 12.39 12.77; C34 13.19 13.36 11.93; C35 13.90 14.67 11.74; O36 12.10 13.24 11.29; H37 12.80 10.09 14.85; H38 14.48 10.60 14.55; H39 13.73 9.28 13.61; H40 14.64 12.60 13.30; H41 13.21 15.49 11.98; H42 14.17 14.78 10.69; H43 14.79 14.75 12.35; O44 11.18 12.52 8.80; C45 10.40 12.93 7.89; C46 11.00 13.92 6.93; C47 9.08 12.51 7.74; C48 8.53 11.51 8.55; C49 7.15 10.99 8.26; O50 9.13 10.99 9.53; H51 11.30 14.81 7.49; H52 10.31 14.20 6.14; H53 11.91 13.50 6.50; H54 8.50 12.90 6.91; H55 6.69 11.46 7.39; H56 6.52 11.15 9.14; H57 7.21 9.91 8.11"}, {"state": "HfCl₄", "formula": "HfCl₄", "bonded_neighbours_Å": {"Hf1": "Cl5 2.30, Cl4 2.30, Cl2 2.30, Cl3 2.30"}, "bader_charges_e": {"Hf1": 2.39, "Cl5": -0.6}}]}, "notes_on_the_results": {"doubts": ["In the surface with 3 acac on its Hf atom and 3 Cl fewer the ligands come within 2.4 Å of their periodic images, so its energy is that of a crowded layer.", "In the surface with 4 acac on its Hf atom and 4 Cl fewer the ligands come within 2.6 Å of their periodic images, so its energy is that of a crowded layer."]}, "run_times": ["r²SCAN+rVV10 relaxation in our DFT code, with the learned potential PET-MAD choosing the steps, 31 runs (115 to 172 atoms): 49 to 366 s each on 16 vCPUs (AMD EPYC, AMD EPYC 9755, Intel Xeon).", "r²SCAN+rVV10 single point in our DFT code, with a search for lower electronic states, 31 runs (115 to 172 atoms): 109 to 816 s each on 16 vCPUs (AMD EPYC, AMD EPYC 9755, Intel Xeon).", "search for low forms with the learned potential PET-MAD and D3(BJ), 8 runs (115 to 172 atoms): 1,893 to 6,241 s each on 16 vCPUs (AMD EPYC, Intel Xeon).", "search for low forms with the learned potential PET-MAD and D3(BJ), 5 runs (115 to 146 atoms): 1,703 to 2,855 s each on 32 vCPUs (AMD EPYC, Intel Xeon).", "rev-vdW-DF2 single point in our DFT code, with a search for lower electronic states, 5 runs (115 to 172 atoms): 59 to 181 s each on 16 vCPUs (AMD EPYC, AMD EPYC 9755).", "RPBE single point in our DFT code, with a search for lower electronic states, 5 runs (115 to 172 atoms): 42 to 152 s each on 16 vCPUs (AMD EPYC, AMD EPYC 9755).", "HSE06-D3(BJ) single point in our DFT code, with a search for lower electronic states, 2 runs (120 to 159 atoms): 22 to 28 s each on one H100.", "ωB97M-V single point in our DFT code, with a search for lower electronic states, 2 runs (120 to 159 atoms): 77 to 88 s each on one H100.", "HSE06-D3(BJ) single point in our DFT code, with a search for lower electronic states, 2 runs (115 to 172 atoms): 547 to 863 s each on 16 vCPUs (AMD EPYC).", "ωB97M-V single point in our DFT code, with a search for lower electronic states, 2 runs (115 to 172 atoms): 2,744 to 3,525 s each on 16 vCPUs (AMD EPYC).", "search for a molecule's low forms with the learned potential OrbMol-v2, 4 runs (2 to 57 atoms): 9 to 456 s each on 8 vCPUs (AMD EPYC, Intel Xeon).", "r²SCAN+rVV10 relaxation of a molecule in our DFT code, with the learned potential OrbMol-v2 choosing the steps, 5 runs (2 to 57 atoms): 13 to 160 s each on 16 vCPUs (AMD EPYC).", "r²SCAN+rVV10 single point of a molecule in our DFT code, with a search for lower electronic states, 3 runs (2 to 15 atoms): 37 to 48 s each on 8 vCPUs (AMD EPYC).", "rev-vdW-DF2 single point of a molecule in our DFT code, with a search for lower electronic states, 3 runs (2 to 15 atoms): 21 to 30 s each on 8 vCPUs (AMD EPYC).", "RPBE single point of a molecule in our DFT code, with a search for lower electronic states, 3 runs (2 to 15 atoms): 9 to 18 s each on 8 vCPUs (AMD EPYC).", "HSE06-D3(BJ) single point of a molecule in our DFT code, with a search for lower electronic states, 2 runs (15 to 57 atoms): 13 to 16 s each on one H200.", "ωB97M-V single point of a molecule in our DFT code, with a search for lower electronic states, 3 runs (5 to 57 atoms): 16 to 52 s each on one H200.", "HSE06-D3(BJ) single point of a molecule in our DFT code, with a search for lower electronic states (2 atoms): 17 s on 8 vCPUs (AMD EPYC).", "ωB97M-V single point of a molecule in our DFT code, with a search for lower electronic states (2 atoms): 60 s on 8 vCPUs (AMD EPYC).", "HSE06-D3(BJ) single point in our DFT code, with a search for lower electronic states (115 atoms): 23 s on one H200.", "ωB97M-V single point in our DFT code, with a search for lower electronic states (115 atoms): 60 s on one H200.", "r²SCAN+rVV10 single point of a molecule in our DFT code, with a search for lower electronic states, 2 runs (57 atoms): 103 to 133 s each on 16 vCPUs (AMD EPYC).", "rev-vdW-DF2 single point of a molecule in our DFT code, with a search for lower electronic states (57 atoms): 49 s on 16 vCPUs (AMD EPYC).", "RPBE single point of a molecule in our DFT code, with a search for lower electronic states (57 atoms): 44 s on 16 vCPUs (AMD EPYC).", "HSE06-D3(BJ) single point of a molecule in our DFT code, with a search for lower electronic states (5 atoms): 12 s on one H100."]}